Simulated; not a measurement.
{"formula": "Mg6AuZn2", "space_group": "P-3m1", "property": "orbital make-up of the electronic states", "method": {"name": "r²SCAN, with Löwdin's projections of the states", "program": "our DFT code", "known_error": "In our tests on 61 crystals, our DFT code and VASP agreed within 0.05 eV on a centre and 1 point on a share nine times in ten, but another choice of orbitals often changes a share by 10 to 60% of itself, and typically moves a centre by 0.1 eV, or by 0.3 for an early metal's d and 0.7 for a metal's p."}, "notes": ["Our DFT code projects the states on free atoms' orbitals, made orthogonal by Löwdin's method, and our own script averages over energy, so counts and shares are approximate.", "A shell's centre is the mean energy of the middle 80% of its filled states, over all its element's atoms, and its marks are the means around their 10% and 90% points. Its count includes its share of the bonds, so a formally empty shell has one too.", "In our tests against measurement (in arXiv:1505.05245 and arXiv:2007.11150), r²SCAN put the d states of Zn and Cd 1.6 to 3.2 eV too high.", "Energies are from the Fermi level, and states are counted down to −12 eV, or −17 for Zn 3d. A shell may have gaps between its marks, so its centre is a mean and needn't be a level. Weight in a distant band can pull a mark far out, and the centre too.", "Densities of states are of both spins, and are converged to about 5%, except beside narrow peaks and in dips. Those at the Fermi level are averaged over about 0.1 eV, so beside a steep edge they take in its tail.", "These states are calculated without spin–orbit coupling, which would split Au 5d."], "caution": "Some of these results are doubtful; see the notes after them.", "structure": {"cell": {"a": 4.742, "c": 8.756}, "sites": [["Mg", "2c", 0, 0, 0.3086], ["Mg", "2d", "1/3", "2/3", 0.0917], ["Mg", "2d", "1/3", "2/3", 0.4423], ["Au", "1a", 0, 0, 0], ["Zn", "2d", "1/3", "2/3", 0.7582]], "relaxed_in": "r²SCAN", "starting_structure": "a calculated one from the Alexandria database"}, "values": {"filled_shells": {"Au 5d": {"electrons_per_atom": 9.8, "centre_eV": -5.19, "lower_mark_eV": -5.7, "upper_mark_eV": -4.5}, "Zn 3d": {"electrons_per_atom": 10.0, "centre_eV": -7.64, "lower_mark_eV": -7.7, "upper_mark_eV": -7.6}}, "states_at_the_fermi_level_per_eV_per_atom": 0.28, "mean_states_per_eV_per_atom_in_ranges_from_the_fermi_level": {"−1.5 to 0 eV": 0.31, "−0.3 to 0 eV": 0.3, "0 to 0.3 eV": 0.28, "0 to 1.5 eV": 0.32}, "shares_at_the_fermi_level_percent": {"Au 5d": 1, "the rest": 98}, "states_at_the_fermi_level_per_eV_per_atom_of_its_element": {"Au 5d": 0.038, "Zn 3d": 0.004}}, "ground_state": {"method": "r²SCAN", "program": "our DFT code", "energy_above_hull_meV_per_atom": 92, "magnetic_order": "none"}, "notes_on_the_results": {"notes": ["Within 1.5 eV of the Fermi level the density of states, per eV and atom and averaged over about 0.1 eV, is highest (0.38) at +0.45 eV. Within 1.5 eV of the Fermi level it is lowest (0.26) at +0.05 eV.", "The rest of the states lies in shells that aren't named, such as most elements' outer s, or in no orbital, as between the atoms. At the Fermi level it is so large that the named shells are a poor description. Most metals' empty p shells aren't projected on, so their neighbours' counts and shares take in part of that weight."]}, "run_times": {"this_property": ["Our DFT code, r²SCAN single point with density of states (9 atoms, 324 k-points, 2,048-point k-mesh for the density of states): 7 s on 16 vCPUs (AMD EPYC)."]}}